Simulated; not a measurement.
{"formula": "CrNi6Sb", "space_group": "P4/mmm", "property": "magnetic ground state among collinear orders", "method": {"name": "r²SCAN", "program": "dft", "known_error": "On metals of V to Ni other than oxides and halides in our tests, it told rightly whether a magnet has a net moment or is an antiferromagnet in 82 of 96, made strong magnets' net moments 14% too large on average, and gave moments to 13 of 22 that have no magnetic order. Its competing phases and elements may have used any of our builds. Put on one zero, their energies agreed within 0.13 meV per atom in nine of ten, but about one magnetic run in fifty ended in another state."}, "notes": ["The moments are spins alone, and a site's is that within a sphere whose radius is about 0.4 of its atom's shortest bond.", "A label such as Ni2 counts that element's sites, in the structure's order.", "The values with spin–orbit coupling rest on a further run, with no atom moved and the spins started along c. All the others leave it out.", "The polarisation is averaged over about 0.1 eV.", "Moments that are too large can reverse the polarisation's sign, as they do in iron.", "r²SCAN puts the magnetic metals Cr, Fe and Co too low in energy beside many of their compounds, so one that has been made can seem unstable, most of all where that element is among its competing phases.", "In our tests r²SCAN made most magnetic metals' net moments too large, a few by over half. A weak moment can be several times too large, and even a large one may not be real."], "caution": "Some of these results are doubtful; see the notes after them.", "structure": {"cell": {"a": 3.622, "c": 7.178}, "sites": [["Cr", "1a", 0, 0, 0], ["Ni", "1c", 0.5, 0.5, 0], ["Ni", "1d", 0.5, 0.5, 0.5], ["Ni", "4i", 0, 0.5, 0.238], ["Sb", "1b", 0, 0, 0.5]], "relaxed_in": "r²SCAN", "starting_structure": "a calculated one from the Alexandria database"}, "values": {"magnetic_order": "ferromagnetic", "kind_of_order_is_decided_in_this_method": true, "net_moment_μB_per_formula_unit": 2.91, "magnetisation_T": 0.36, "site_moments_μB": {"Cr": 2.5, "Ni2": 0.21}, "spin_polarisation_at_fermi_level_percent": 35, "with_spin_orbit": {"sizes_of_spin_moments_μB": {"Cr": 2.5, "Ni": {"from": 0.02, "to": 0.23}}, "net_spin_moment_μB_per_formula_unit": 2.91}, "without_it_on_the_same_k_points": {"sizes_of_spin_moments_μB": {"Cr": 2.5, "Ni": {"from": 0.02, "to": 0.23}}, "net_spin_moment_μB_per_formula_unit": 2.91}, "list_of_orders": [{"order": "parallel spins", "energy_meV_per_magnetic_atom": 0}, {"order": "spins opposed in none of the Cr–Cr pairs at 3.62 Å and half at 7.18 Å", "energy_meV_per_magnetic_atom": 24}, {"order": "spins opposed in none of the Cr–Cr pairs at 3.62 Å and all at 7.18 Å", "energy_meV_per_magnetic_atom": 68}, {"order": "spins opposed in all of the Cr–Cr pairs at 3.62 Å and none at 7.18 Å", "energy_meV_per_magnetic_atom": 70}]}, "ground_state": {"method": "r²SCAN", "program": "dft", "energy_above_hull_meV_per_atom": 36}, "notes_on_the_results": {"notes": ["By their coarse meshes of k-points, the list's energies can be several meV off.", "This is the lowest state found from eight collinear starts. The list's distances and energies, per Cr, are from rougher runs with fewer k-points, on the structure relaxed from parallel spins. With the full k-points, and relaxed only where that promised a gain, the best other state lies 21 meV per Cr higher. The best other state turns over less often than the simplest orders do, as with two layers up and two down, or unevenly, as with one spin in four. Against parallel spins, the lowest of the simplest lies at +65 meV per Cr with the full k-points. The list leaves out further states, from +100 up."]}}